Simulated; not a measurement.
{"formula": "Zr3AuZn8", "space_group": "R3m", "property": "magnetic ground state among collinear orders", "method": {"name": "r²SCAN", "program": "dft", "known_error": "On metals with no moment on V to Ni or in an f shell in our tests, it told rightly whether a magnet has a net moment or is an antiferromagnet in 4 of 7, gave moments to 7 of 18 that have no magnetic order, and made weak magnets' moments several times too large. Its competing phases and elements may have used any of our builds. Put on one zero, their energies agreed within 0.13 meV per atom in nine of ten, but about one magnetic run in fifty ended in another state."}, "notes": ["The moments are spins alone, and a site's is that within a sphere whose radius is about 0.4 of its atom's shortest bond.", "A label such as Zr2 counts that element's sites, in the structure's order.", "The values with spin–orbit coupling rest on a further run, with no atom moved and the spins started along c. All the others leave it out.", "r²SCAN can give a metal moments that are too large, or that the real one lacks, and can choose the wrong order."], "caution": "Some of these results are doubtful; see the notes after them.", "structure": {"cell": {"a": 5.135, "c": 25.327}, "sites": [["Zr", "3a", 0, 0, 0], ["Zr", "3a", 0, 0, 0.1266], ["Zr", "3a", 0, 0, 0.5051], ["Au", "3a", 0, 0, 0.6279], ["Zn", "3a", 0, 0, 0.315], ["Zn", "3a", 0, 0, 0.8144], ["Zn", "9b", 0.1651, 0.8349, 0.3984], ["Zn", "9b", 0.1663, 0.8337, 0.8974]], "relaxed_in": "r²SCAN", "starting_structure": "a calculated one from the Alexandria database"}, "values": {"magnetic_order": "ferromagnetic", "kind_of_order_is_decided_in_this_method": true, "net_moment_μB_per_formula_unit": 1.69, "magnetisation_T": 0.1, "site_moments_μB": {"Zr2": 0.49, "Zr3": 0.51}, "spin_polarisation_at_fermi_level_percent": -14, "with_spin_orbit": {"sizes_of_spin_moments_μB": {"Zr": {"from": 0.02, "to": 0.51}}, "net_spin_moment_μB_per_formula_unit": 1.66}, "without_it_on_the_same_k_points": {"sizes_of_spin_moments_μB": {"Zr": {"from": 0.03, "to": 0.52}}, "net_spin_moment_μB_per_formula_unit": 1.7}, "list_of_orders": [{"order": "parallel spins", "energy_meV_per_magnetic_atom": 0}, {"order": "spins opposed in none of the Zr2–Zr3 pairs at 3.18 Å and all at 7.88 Å", "energy_meV_per_magnetic_atom": 4.2}, {"order": "spins opposed in 1/3 of the Zr2–Zr3 pairs at 3.18 Å and 1/3 at 7.88 Å (0.2 to 0.5 μB on Zr)", "energy_meV_per_magnetic_atom": 24}, {"order": "spins opposed in 1/3 of the Zr2–Zr3 pairs at 3.18 Å and half at 7.88 Å (0.2 to 0.5 μB on Zr)", "energy_meV_per_magnetic_atom": 25}]}, "ground_state": {"method": "r²SCAN", "program": "dft", "energy_above_hull_meV_per_atom": 53}, "notes_on_the_results": {"notes": ["By their coarse meshes of k-points, the list's energies can be several meV off.", "The polarisation is averaged over about 0.1 eV, and is negative since it favours the minority spin.", "This is the lowest state found from ten collinear starts. The list's distances and energies, per magnetic atom, are from rougher runs with fewer k-points, on the structure relaxed from parallel spins. With the full k-points, and relaxed only where that promised a gain, the best other state lies 4.4 meV per magnetic atom higher. The list leaves out further states, from +25 up. The atoms that count as magnetic here are 2/3 of the Zr."]}}